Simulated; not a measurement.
{"formula": "LaCuOTe", "space_group": "P4/nmm", "property": "relaxed structure and ground state", "method": {"name": "PBE+D3", "program": "dft", "in_general": "The crystal is relaxed with density functional theory in a plane-wave PAW code, using PBE+D3, with spin. That is PBE, a GGA functional, with the D3(BJ) correction for dispersion forces. DFT starts from a learned potential's guess (PET-MAD or PET-OMat) where that lies near the starting structure, and from the starting structure too where the guess goes far. A few collinear magnetic orders are tried wherever a moment survives, and the relaxation keeps the starting symmetry unless such an order lowers it. All this is at 0 K, for perfectly ordered crystals, without zero-point energy, spin–orbit coupling or a Hubbard U.", "caveats": ["Spin–orbit coupling, which is left out, may narrow this gap. In our tests on 257 tellurides, pooled over methods from PBE and r²SCAN to hybrids and G₀W₀, it took 0.2 eV off the gap in the median, and up to 0.6."]}, "values": {"volume_Å3_per_atom": 19.75, "density_g_per_cm3": 7.27, "formation_energy_eV_per_atom": -1.902, "band_gap_eV": 1.12, "least_direct_gap_eV": 1.12, "magnetic_order": "none"}, "structure": {"origin_choice": 2, "cell": {"a": 4.149, "c": 9.182}, "sites": [["La", "2c", 0.25, 0.25, 0.3705], ["Cu", "2a", 0.75, 0.25, 0], ["O", "2b", 0.75, 0.25, 0.5], ["Te", "2c", 0.25, 0.25, 0.8234]], "relaxed_in": "PBE+D3", "starting_structure": "a calculated one from the Materials Project", "before_relaxation": {"space_group": "P4/nmm", "origin_choice": 2, "cell": {"a": 4.183, "c": 9.385}, "sites": [["La", "2c", 0.25, 0.25, 0.3737], ["Cu", "2a", 0.75, 0.25, 0], ["O", "2b", 0.75, 0.25, 0.5], ["Te", "2c", 0.25, 0.25, 0.8244]]}}, "notes_on_the_results": {"notes": ["Relaxed LaCuOTe: space group P4/nmm, 8 atoms in the primitive cell, 19.75 Å³ per atom, 7.27 g/cm³", "Neighbours: La has 4 O at 2.39 Å and 4 Te at 3.43 Å [LaO₄Te₄ square antiprism; 1 more Te at 4.16 Å]. Cu has 4 Te at 2.63 Å and 4 Cu at 2.93 Å [CuTe₄ tetrahedron, angles 104 to 112°]. O has 4 La at 2.39 Å. Te has 4 Cu at 2.63 Å and 4 La at 3.43 Å. The shortest La–La distance is 3.78 Å and La–Cu 3.98 Å.", "Formation energy: −1.902 eV per atom, from double hcp La (space group P6_3/mmc), fcc Cu (space group Fm-3m), O₂ molecules and trigonal Te (space group P3_121).", "Magnetism: no moments survive from a start with parallel spins.", "Band gap (PBE+D3): 1.12 eV, direct, at Γ. Spin–orbit coupling, which is left out, may narrow this gap. In our tests on 257 tellurides, pooled over methods from PBE and r²SCAN to hybrids and G₀W₀, it took 0.2 eV off the gap in the median, and up to 0.6."]}, "run_times": {"this_calculation": ["PBE+D3 single point, 2 runs (8 atoms): 6 s (64 k-points, spin-polarised) and 6 s (256 k-points) on 4 vCPUs (AMD EPYC).", "PBE+D3 relaxation (8 atoms, 64 k-points, 6 steps): 6 s on 4 vCPUs (AMD EPYC).", "PBE+D3 single point with band energies, 2 runs (8 atoms, 64 k-points): 4 s (bands at 3 k-points) and 6 s (bands at 58 k-points) on 4 vCPUs (AMD EPYC).", "s-dftd3, D3 dispersion energies at several volumes (8 atoms): 1 s on 4 vCPUs (Intel Xeon).", "Together these used 1.9 vCPU-minutes."]}}